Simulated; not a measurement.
{"property": "binding of a point defect to a dislocation", "host": "SiC", "host_structure": "4H", "dislocation": "Frank partial of vacancy type", "burgers_vector": "1/4[0001], 2.52 Å long", "line": "⟨11-20⟩", "fault_plane": "(0001)", "core": "Si core", "form": "a bonding that a classical potential proposed, split or spread over 6 Å", "defect": "Cr in place of Si", "series": ["Substitutes for Si, and its vacancy, at the Frank partial of vacancy type (Si core) in 4H-SiC, by defect", "Cr in place of Si at the dislocations of 4H-SiC, by dislocation"], "definition": "The defect's energy in the perfect crystal less that at its best place found at the core, each over the same cell without it, so that a positive value means attraction. The defect is defined by the atoms added and removed, and may take any shape. The main value has the Fermi level at the middle of each method's own gap, and on each side the charge that HSE06 makes stable there, among those found. The cores' own bands keep their filling.", "cell": "A periodic cell of 720 atoms, 12.3 Å long along the line, has two straight dislocations of opposite sign, joined by a ribbon of Frank stacking fault. Each lies 16 Å from the nearest other, and the cell was strained to cancel its mean stress, except along the line. The two cores are chemically unlike. One dislocation takes the defect.", "method": "Plane-wave PAW DFT in our DFT code, at 0 K, with no vibrations or spin–orbit coupling. Every run has a cutoff of 330 eV (the middle of its fade, and below the program's default for many elements) and Gaussian smearing of 0.01 eV. r²SCAN relaxed the structures, at its own lattice. The values in HSE06 and a dielectric-dependent r²SCAN hybrid (15.1% exact exchange, which is 1/ε∞ in r²SCAN) are single points on those. Each supercell's energy follows our DFT code's search for lower electronic states, magnetic ones included. The reference is a perfect supercell of 768 atoms with the same length along the line. Forces are under 0.02 eV/Å, at the k-point (¼, ¼, ¼). Charged cells have Kumagai and Oba's correction, with r²SCAN's static permittivity (a mean of 10.0), and the two cells are aligned by the potential at the atoms farthest from the cores. A charge counts only where our own test finds its carriers bound to the defect, and not spread through the cell or along a core. A carrier that only a hybrid's own relaxation would trap is missed.", "search": "At the core the learned potential PET-OMat made 58 relaxations, from unlike sites and from random leaps. At each charge of the main search another learned potential relaxed 38 starts. DFT relaxed 29 structures: the lowest of those and some sites picked for their strain or bonding, and at other charges its own lowest and some with a bond opened. The perfect crystal was searched likewise, with 10 in DFT. At the charge 0 at the core, HSE06 was also run on a structure of higher spin (3 C at 2.04–2.07 Å, 1.7 Å from the core's middle), which in r²SCAN has 4 μB and lies 0.12 eV above the best. Each hybrid that ran at that charge takes the lower of the two, which in HSE06 is that structure.", "known_errors": "This kind of calculation missed its small check against measurements. In Si, r²SCAN binds neutral O 44% and neutral B 90% more strongly than measured, and neutral Au 53% more weakly, though measurements average over sites. A weaker check of sites, mostly against images of nitride alloys, passed with 9 of 10: in eight cases in GaN, AlN and diamond (four from one experiment) r²SCAN puts the solute on the observed side of the core, as its size alone would, and in GaN it picks the dislocation that gathers more Al, but not the one that gathers more Mg. Binding energies in other hosts, and the charge levels, are unchecked. In 15 repeats, a cell with 1.8 times the atoms changed r²SCAN's binding by 0.025 eV (3%) on average, and by up to 0.08 eV (20%) for a charged dopant in GaAs. In 5, a longer line changed it by 0.016 eV (1%) on average. In 29 random cases, two searches from different seeds, one twice as wide and neither with exchanges of atoms, gave main values within 0.05 eV in 25. For a vacancy and an interstitial in SiC they differed by 0.6 and 0.7 eV (19 and 66%). In 6 cases the energy at some charge differed by over 0.1 eV, so the other charges and the levels are less sure. On 67 bindings in 14 semiconductors, r²SCAN in VASP differed by 0.024 eV (2%) on average, and at most by 0.18 eV (43%), for Cu in InP. That leaves out five in which VASP ended in another spin state, and those in which it gave no value. In 58 tests of r²SCAN, PBEsol and RPBE on small cells, these settings gave forces within 0.5% of those at 600 eV with the default cores.", "doubts": ["Some of these results are doubtful; see the notes after them."], "charge": {"at_the_core": -1, "in_the_perfect_crystal": 0}, "binding_energy_eV": {"r²SCAN": 1.26, "HSE06": 1.35, "dielectric-dependent r²SCAN hybrid": 1.4}, "agreement": "All find attraction. They span 0.14 eV, or 10% of their mean size.", "by_charge": {"+2": {"r²SCAN at the core": "leaves holes in a band", "r²SCAN in the perfect crystal": "4 C at 1.86–1.87 Å, 0.1 μB, and metastable, as freeing carriers to a band gains 0.36 eV"}, "+1": {"r²SCAN at the core": "3 C at 1.99–2.10 Å, 3.0 μB", "r²SCAN in the perfect crystal": "4 C at 1.90 Å, 1.0 μB", "binding_eV": {"r²SCAN": 1.71, "HSE06": 2.37}}, "0": {"r²SCAN at the core": "3 C at 1.96–2.01 Å, 2.0 μB", "r²SCAN in the perfect crystal": "4 C at 1.95–1.96 Å, 2.0 μB", "binding_eV": {"r²SCAN": 1.15, "HSE06": 1.2}}, "−1": {"r²SCAN at the core": "3 C at 2.03–2.08 Å, 3.0 μB", "r²SCAN in the perfect crystal": "4 C at 2.00–2.01 Å, 3.0 μB", "binding_eV": {"r²SCAN": 2.17, "HSE06": 2.15}}, "−2": {"r²SCAN at the core": "3 C + 1 Si at 2.08–2.54 Å, 4.0 μB, but not stable while the clean core is neutral, so the core itself may hold these carriers", "r²SCAN in the perfect crystal": "4 C at 2.03–2.06 Å, 4.0 μB, and metastable, as freeing carriers to a band gains 0.11 eV"}, "−3": {"r²SCAN at the core": "3 C + 2 Si at 1.98–2.47 Å, 3.0 μB, but not stable while the clean core is neutral, so the core itself may hold these carriers", "r²SCAN in the perfect crystal": "not calculated"}}, "charge_levels": {"about": "Transitions between the charges that count, in eV above the perfect crystal's valence edge, so with no shallow, hydrogen-like ones. HSE06 has only the charges that r²SCAN makes stable, or nearly so, in or near its gap, at the core or in the crystal. The core's are given only within the window in which the clean core stays neutral, as judged by the clean array's bands and by opening a bond to trap two carriers.", "r²SCAN": {"crystal's_gap": 2.61, "in_the_perfect_crystal": {"0/−1": 2.22}, "window": [0.57, 1.74], "at_the_core": {"0/−1": 1.19}, "binding_eV_with_the_Fermi_level_at_the_window's_ends": [1.15, 1.69]}, "HSE06": {"crystal's_gap": 3.14, "in_the_perfect_crystal": {"+1/0": 0.03, "0/−1": 2.38, "−1/−2": 3.01}, "window": [0.59, 2.27], "at_the_core": {"+1/0": 1.2, "0/−1": 1.42}, "binding_eV_with_the_Fermi_level_at_the_window's_ends": [1.81, 2.04]}}, "by_place": {"about": "r²SCAN's binding at each unlike place that it relaxed, with the charge 0 there and in the perfect crystal. The crystal has hexagonal and cubic sites, and the reference is the lower, so a place of the other sort includes their difference.", "columns": ["x from the core's middle (Å)", "y", "the clean site's volume (% over the crystal's)", "nearest atoms", "binding (eV)"], "rows": [[-0.9, 1.4, 11.2, "3 C at 1.96–2.01 Å", 1.15], [-1.1, 1.4, 11.2, "3 C at 2.04–2.07 Å, with 4 μB, for 2 in the crystal", 1.02], [1.9, 0.9, 13.7, "3 C at 2.06–2.11 Å, with 4 μB, for 2 in the crystal", 0.94], [-1.2, -0.7, 12.9, "3 C + 1 Si at 1.93–2.37 Å", 0.54], [-3.0, 1.8, 13.7, "3 C at 1.91–1.98 Å", 0.51], [-1.4, -5.5, -5.7, "4 C at 1.90–1.97 Å", 0.07], [0.3, -2.8, 15.4, "3 C + 1 Si at 1.91–2.34 Å", 0.06], [-8.5, -8.2, 0.4, "4 C at 1.94–1.95 Å", -0.02, "between the dislocations"]]}, "structures_in_r²SCAN": {"about": "Of the main states. Atoms are given in Å from the guest, with z along the line, and at the core y normal to (0001). The crystal's nearest neighbours are 1.89 Å apart. A Löwdin charge depends on its basis, and suits only a comparison of the two places.", "clean_core": {"period_ang": 3.08, "in_6.16_ang_of_line": {"rings_of_3_4_5_or_7_atoms": {"5": 6, "7": 10}, "atoms_without_their_four_usual_neighbours": {"Si bonded to 3 C and 1 Si": 8}}, "shortest_and_longest_bonds_ang": {"Si–C": [1.82, 2.07], "Si–Si": [2.26, 2.51]}, "least_and_greatest_bond_angle_deg": [85, 136]}, "at_the_core": {"ang_from_the_core's_middle": 1.7, "side": "the extra half-plane's (compressed)", "clean_site's_Voronoi_volume_percent_over_the_crystal's": 11.2, "clean_site's_neighbours": {"C": 3, "Si": 1}, "electron's_potential_energy_at_the_clean_site_over_the_far_atoms'_eV": -0.01, "nearest_atoms": "3 C at 2.03–2.08 Å", "ang_off_its_site": 0.34, "host_atoms_that_moved_over_0.3_bonds": 0, "Lowdin_charge_e": 0.98, "moment_added_to_the_cell_muB": 3.0, "guest's_Hirshfeld_moment_muB": 2.73, "charge_correction_eV": 0.08, "atoms": ["Cr 0.00 0.00 0.00", "C 0.38 1.99 0.13", "C 1.02 -0.65 -1.64", "C 1.11 -0.68 1.62", "Si -2.12 0.47 -1.32", "Si -0.03 -2.15 -1.48", "C -1.07 -2.43 0.13", "Si 0.01 -2.16 1.68", "Si -2.08 0.47 1.90", "C -2.94 -0.12 0.29", "Si 0.28 0.20 2.97", "Si -0.41 2.69 -1.39", "Si 0.17 0.20 -3.11", "Si 2.22 2.20 0.13", "Si -0.40 2.72 1.66", "Si 2.89 -0.53 -1.47"]}, "in_the_perfect_crystal": {"nearest_atoms": "4 C at 1.95–1.96 Å", "ang_off_its_site": 0.03, "host_atoms_that_moved_over_0.3_bonds": 0, "Lowdin_charge_e": 1.12, "moment_added_to_the_cell_muB": 2.0, "guest's_Hirshfeld_moment_muB": 1.94, "relaxation_volume_from_the_cell's_pressure_ang3": 3.0, "atoms": ["Cr 0.00 0.00 0.00", "C 0.93 -0.61 1.60", "C 0.93 -0.61 -1.60", "C -1.85 -0.61 0.00", "C 0.00 1.96 0.00", "Si 0.90 -2.49 -1.55", "Si 0.90 -2.49 1.55", "Si -1.79 -2.49 0.00", "Si 0.00 0.04 -3.09", "Si 0.00 0.04 3.09", "Si -2.68 0.04 1.55", "Si -2.68 0.04 -1.55", "Si 2.68 0.04 -1.54", "Si 2.68 0.04 1.54", "C 0.00 -3.11 0.00", "Si -0.89 2.55 -1.54", "Si -0.89 2.55 1.54", "Si 1.78 2.55 0.00"]}}, "notes_on_the_results": {"doubts": ["With the guest replaced by Si again, the dislocation relaxed up to 0.34 eV below the clean cell in r²SCAN. In every method such a fall is taken off the binding of each state whose core has changed in that way, which the main one's hasn't. A state that is only about halfway there is unsure by the whole fall, and a level includes any difference between its two charges' falls."]}, "run_times": ["r²SCAN relaxation of the host alone in the dipole's cell, with a search for lower electronic states, in our DFT code (720 atoms): 504 s on 16 vCPUs (AMD EPYC).", "a search of a defect's sites and shapes, with the learned potential PET-OMat, 2 runs (720 to 768 atoms): 132 to 151 s each on 16 vCPUs (Intel Xeon).", "r²SCAN relaxation of the defect in the dipole's cell, with a search for lower electronic states, in our DFT code, 29 runs (720 atoms): 41 to 199 s each on one H100.", "relaxations with a learned potential, and not DFT, 11 runs (720 to 768 atoms): 4 to 14 s each on one shared H100.", "r²SCAN relaxation of the host after the guest has left, in the dipole's cell, with a search for lower electronic states, in our DFT code, 4 runs (720 atoms): 24 to 26 s each on one H100.", "r²SCAN relaxation of the host after the guest has left, in the dipole's cell, with a search for lower electronic states, in our DFT code (720 atoms): 1,037 s on 16 vCPUs (AMD EPYC 9755).", "HSE06 single point of the defect in the dipole's cell, with a search for lower electronic states, in our DFT code, 6 runs (720 atoms): 56 to 220 s each on one H100.", "HSE06 single point of the host alone in the dipole's cell, with a search for lower electronic states, in our DFT code (720 atoms): 39 s on one H200.", "HSE06 single point of the host after the guest has left, in the dipole's cell, with a search for lower electronic states, in our DFT code (720 atoms): 42 s on one H100.", "r²SCAN relaxation of carriers that the clean core traps, in the dipole's cell, with a search for lower electronic states, in our DFT code, 2 runs (720 atoms): 547 to 781 s each on 16 vCPUs (AMD EPYC).", "HSE06 single point of carriers that the clean core traps, in the dipole's cell, with a search for lower electronic states, in our DFT code (720 atoms): 39 s on one H200.", "dielectric-dependent r²SCAN hybrid single point of the defect in the dipole's cell, with a search for lower electronic states, in our DFT code (720 atoms): 128 s on one H100.", "dielectric-dependent r²SCAN hybrid single point of the host alone in the dipole's cell, with a search for lower electronic states, in our DFT code (720 atoms): 57 s on one H200.", "r²SCAN relaxation of the host alone in the perfect supercell, with a search for lower electronic states, in our DFT code (768 atoms): 617 s on 16 vCPUs (AMD EPYC).", "r²SCAN relaxation of the defect in the perfect supercell, with a search for lower electronic states, in our DFT code, 10 runs (768 atoms): 42 to 426 s each on one H100.", "HSE06 single point of the defect in the perfect supercell, with a search for lower electronic states, in our DFT code, 5 runs (768 atoms): 59 to 236 s each on one H100.", "HSE06 single point of the host alone in the perfect supercell, with a search for lower electronic states, in our DFT code (768 atoms): 44 s on one H200.", "dielectric-dependent r²SCAN hybrid single point of the defect in the perfect supercell, with a search for lower electronic states, in our DFT code (768 atoms): 82 s on one H100.", "dielectric-dependent r²SCAN hybrid single point of the host alone in the perfect supercell, with a search for lower electronic states, in our DFT code (768 atoms): 69 s on one H200."]}